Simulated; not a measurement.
{"formula": "Rb2Nb2P2S11", "space_group": "P2_1/m", "property": "relaxed structure and formation energy", "method": {"name": "r²SCAN+rVV10", "program": "dft", "known_error": "On compounds with a large volume per atom in our tests, it missed measured formation enthalpies by 0.06 eV per atom and volumes by 1.7% on average. Its competing phases and elements may have used one too. Put on one zero, their energies agreed within 0.13 meV per atom in nine of ten, but about one magnetic run in fifty ended in another state."}, "notes": ["A learned potential took the relaxation's first steps, and DFT finished it. No distortion of lower symmetry was looked for, except any that an order of spins or orbitals brings, so the crystal may be unstable against one.", "The hull is built from a list of measured and predicted phases of these elements, in the same method. Most of those were relaxed by a learned potential and then loosely by DFT, which in a few left the potential's cell as it was.", "In our tests the cohesive energies of 22 transition metals missed by 0.4 eV per atom on average, and a compound carries its elements' errors in proportion.", "A label such as Rb1 counts that element's sites, in the structure's order.", "The formation energy is relative to bcc Rb, bcc Nb, black P (measured enthalpies usually start from red P or else from white P, which lies higher) and orthorhombic S₈.", "The gap in r²SCAN+rVV10 is typically 20 to 30% too narrow, by our tests."], "structure": {"cell": {"a": 6.738, "b": 7.045, "c": 18.313, "beta": 97.98}, "sites": [["Rb", "2e", 0.2272, 0.25, 0.0091], ["Rb", "2e", 0.255, 0.25, 0.4955], ["Nb", "4f", 0.2996, 0.0497, 0.7444], ["P", "2e", 0.6885, 0.25, 0.3955], ["P", "2e", 0.7965, 0.25, 0.1237], ["S", "2e", 0.0512, 0.25, 0.6839], ["S", "2e", 0.4392, 0.25, 0.8488], ["S", "2e", 0.5377, 0.25, 0.1759], ["S", "2e", 0.6127, 0.25, 0.7686], ["S", "2e", 0.7316, 0.25, 0.0139], ["S", "2e", 0.7742, 0.25, 0.5033], ["S", "2e", 0.9055, 0.25, 0.3264], ["S", "4f", 0.0448, 0.5157, 0.8364], ["S", "4f", 0.4887, 0.5204, 0.6396]], "relaxed_in": "r²SCAN+rVV10", "before_relaxation": {"source": "a measured one from the Crystallography Open Database", "space_group": "P2_1/m", "cell": {"a": 6.751, "b": 7.053, "c": 18.437, "beta": 98.8}, "sites": [["Rb", "2e", 0.2256, 0.25, 0.0081], ["Rb", "2e", 0.2533, 0.25, 0.4951], ["Nb", "4f", 0.3007, 0.0487, 0.7444], ["P", "2e", 0.6837, 0.25, 0.3937], ["P", "2e", 0.7955, 0.25, 0.1253], ["S", "2e", 0.0532, 0.25, 0.6834], ["S", "2e", 0.4418, 0.25, 0.8486], ["S", "2e", 0.5369, 0.25, 0.1756], ["S", "2e", 0.6126, 0.25, 0.769], ["S", "2e", 0.731, 0.25, 0.0161], ["S", "2e", 0.7707, 0.25, 0.5011], ["S", "2e", 0.9016, 0.25, 0.3265], ["S", "4f", 0.0474, 0.5157, 0.8344], ["S", "4f", 0.491, 0.52, 0.6414]]}}, "values": {"formation_energy_eV_per_atom": -0.941, "energy_above_hull_meV_per_atom": 0, "cohesive_energy_eV_per_atom": 4.24, "band_gap_eV": 1.36, "gap_is_direct": true, "least_direct_gap_eV": 1.36, "density_g_per_cm3": 2.98, "volume_Å3_per_atom": 25.32, "magnetic_order": "none", "dimensions_of_bonding": 3, "is_polar": false, "nearest_neighbours_Å": {"P–S": 1.98, "S–S": 2.0, "Nb–S": 2.35, "Rb–S": 3.26}, "neighbours": {"Rb1": "10 S at 3.35 to 3.94 Å", "Rb2": "10 S at 3.26 to 3.89 Å", "Nb": "7 S at 2.35 to 2.75 Å and 1 Nb at 2.82 Å", "P1 and P2": "4 S at 1.98 to 2.10 Å", "S1": "2 Nb at 2.35 Å (74° apart) and 1 Rb at 3.89 Å", "S2": "1 S at 2.00 Å, 2 Nb at 2.46 Å and 1 Rb at 3.44 Å", "S3 and S7": "1 P at 2.06 to 2.10 Å, 2 Nb at 2.71 to 2.75 Å and 1 Rb at 3.45 to 3.62 Å", "S4": "1 S at 2.00 Å and 2 Nb at 2.53 Å", "S5 and S6": "1 P at 1.98 to 2.00 Å and 4 Rb at 3.26 to 3.56 Å", "S8 and S9": "1 P at 2.05 to 2.06 Å, 1 Nb at 2.50 to 2.61 Å (P–S–Nb 91 to 93°) and 2 Rb at 3.45 to 3.94 Å"}, "shortest_distances_of_other_pairs_Å": {"Rb–P": 3.66}, "lowest_mixture_of_other_formulas": [{"formula": "RbNb2P2S12", "space_group": "Ibca", "share_of_atoms": 0.364, "formation_energy_eV_per_atom": -0.777, "structure_is_by_analogy": true}, {"formula": "Rb2P2S6", "space_group": "Immm", "share_of_atoms": 0.348, "formation_energy_eV_per_atom": -0.821, "structure_is_from": "the Materials Project"}, {"formula": "RbNb3S6", "space_group": "P-62m", "share_of_atoms": 0.214, "formation_energy_eV_per_atom": -1.4, "structure_is_from": "our own calculations"}, {"formula": "RbNb2PS10", "space_group": "Pc", "share_of_atoms": 0.075, "formation_energy_eV_per_atom": -0.869, "structure_is_from": "the Materials Project"}], "energy_above_that_mixture_meV_per_atom": -8}, "measured": ["Measured at an unlisted temperature: a = 6.751 Å, b = 7.053 Å, c = 18.437 Å and β = 98.80° (Gutzmann and Bensch, Solid State Sciences 4, 835, 2002; COD 1534837). The relaxed volume is 0.8% smaller. In the measured cell, the relaxed fractional coordinates put every atom within 0.05 Å of its measured place.", "Measured: volume 25.52 Å³/atom (diffraction)."], "notes_on_the_results": {"notes": ["Through its 7 S, Nb shares a face with 1 Nb, and edges with 1 Nb and 2 P. Through its 4 S, each P shares edges with 2 Nb. That count leaves out Rb.", "No other structure of this formula was found to lie lower.", "The relaxed crystal is itself among the listed phases, one from the Materials Project, and the Materials Project or the COD lists a sample in its space group.", "No moments survive from a start with parallel spins.", "The band gap is direct, at a point near k = (0.03, 0, −0.17). The conduction bands are as low at the zone-boundary point k = (0, 0, 0.5), to within 0.01 eV. Here k is in the reciprocal axes of the conventional cell."]}, "run_times": {"relaxation_and_ground_state": ["The learned potential PET-MAD, first guess at the structure, which DFT may not use (34 atoms): 17 s on 4 vCPUs (AMD EPYC).", "r²SCAN+rVV10 single point, 2 runs (34 atoms): 15 s (12 k-points, spin-polarised) and 19 s (50 k-points) on 16 vCPUs (AMD EPYC).", "r²SCAN+rVV10 relaxation (34 atoms, 12 k-points, 10 steps): 32 s on 16 vCPUs (AMD EPYC).", "r²SCAN+rVV10 single point with band energies, 3 runs (34 atoms, 12 k-points): from 15 s (bands at 12 k-points) to 26 s (bands at 52 k-points) on 16 vCPUs (AMD EPYC), summing to 61 s.", "Together these used 35 vCPU-minutes."]}}